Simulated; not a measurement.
{"material": "amorphous SiO₂", "defect": "In in place of Si", "method": "These results are calculated by density functional theory, in the hybrid HSE06 unless a key names another functional. The film is modelled by 6 periodic cells, with no surface, which were chosen from 12 for a low energy, a wide gap and few dangling bonds. First the learned potential PET-MAD-S 1.6 quenched them from the melt at about 80 K/ps, with springs to keep hot anions from pairing. r²SCAN then aged each by keeping whichever of over 100 local disturbances lowered it, and r²SCAN+rVV10 relaxed it to zero stress. Plain r²SCAN then relaxed its atoms once more. Each site is a random Si atom of a cell. The film only relaxes about the defect, and isn't melted or annealed with it, so an impurity that was there during growth may be bonded otherwise. Our plane-wave PAW DFT code relaxed each charge at fixed volume and spin, first in r²SCAN (500 eV) from distorted starts and from the neighbouring charges' structures, and then in HSE06 (450 eV) from the best of those, at the k-point (¼, ¼, ¼), with Γ too for the band edges. Spin–orbit coupling and zero-point motion are left out. Charged cells have Kumagai and Oba's correction, and vertical levels that of Gake et al., both in our own code, with the film's dielectric constants from perturbation theory in r²SCAN, at Γ in one to three of its cells.", "known_error": "In our tests, mostly on vacancies, H and main-group guests in oxides and nitrides, a site's thermodynamic level in HSE06 moved by 0.05 eV in VASP at the same structures (root mean square), by 0.2 in a cell four times as large, and by 0.2 with 60% more starts, which moved a mean of six sites by 0.1. Most hardly moved, and a few by 1 eV or more. Those starts moved HSE06's vertical levels by 0.4 eV, and formation energies in both HSE06 and r²SCAN by 0.2, apart from two sites in Si₃N₄. Where we compared them, HSE06's gaps of such cells lay from about 1.5 eV under measured ones (SiO₂ and AlN) to about 1 over (Nb₂O₅), so whether a level near an edge is in a real film's gap isn't settled.", "check_against_measurements": "In HSE06, eleven vertical levels in amorphous oxides were 0.9 eV from measured absorption, photoemission and detrapping energies (root mean square), which misses our bar of 0.6, though an absorption also has the attraction that these leave out. The error in a change was 1.2 eV, against 2.1 for predicting none. HSE06's thermodynamic levels in two silicate glasses failed against redox potentials in melts: under 80% of pairs were in order, and changes were worse than predicting none. A melt compensates each charge and these cells don't, and the errors follow the defect's charge, by about 1 eV for each unit.", "warnings": ["Some of these results are doubtful; see the notes after them."], "definitions": "A level is the Fermi level at which two relaxed charges are equal in energy, whatever barrier lies between them. A vertical level keeps the atoms of its first charge, and has no attraction between electron and hole. Each method's edges are its own highest filled and lowest empty levels of the same cell with nothing added. They can be tail states, and they and the film's own traps can lie on the miscoordinated atoms that a fast quench leaves. U is the level at which a charge gains an electron less that at which it loses one. It is given only at sites where every carrier is on or beside the defect, and the spin on the In changes in both steps with no bond between anions made or broken, so its mean needn't be the difference of the mean levels. A carrier counts as spread if under about half of it lies in a sphere of 15 atoms' volume. So small a cell can't hold a shallow, hydrogen-like state. A state with no unpaired electron is spin-restricted. Each method has its own state of each charge, which is the lowest that it found, except that one with a spread carrier has to be 0.7 eV lower to count, and one with a carrier trapped elsewhere 0.5 eV. Charges that weren't tried can be lower, as the film itself can trap further carriers. A bond is any contact within 0.45 Å of the covalent radii's sum that no third atom bridges at over 80°. Formation energies have the Fermi level at the method's own valence edge, and exchange atoms with tetragonal In and Si. They leave out what the glass itself gained, where undoing the defect shows a gain. If the In held all the change, its formal valence would be the charge plus 4. An atom's spin or share is that in its Voronoi cell.", "charges_tried": ["0", "−1", "−2"], "charges_left_out_as_too_large_for_the_cell": ["−3"], "site": "1 of 6", "place_angstrom": [3.75, 9.9, 7.46], "bonds_of_the_Si_that_was_there_in_r2scan": "O at 1.59, O at 1.60, O at 1.61, O at 1.63 Å", "the_host_cells_atoms_by_number_of_bonds_in_r2scan": {"O": {"2": 72}, "Si": {"4": 36}}, "structure_before_relaxing_made_from_the_r2scan_host": {"lattice_angstrom": [[11.376, -0.183, 0.083], [-0.183, 11.779, 0.377], [0.083, 0.377, 11.96]], "positions_angstrom": {"O1": [1.97, 9.82, 11.91], "O2": [2.3, 9.64, 4.19], "O3": [10.48, 2.21, 10.49], "O4": [1.3, 4.61, 3.98], "O5": [5.87, 3.27, 6.01], "O6": [4.55, 8.43, 3.78], "O7": [4.61, 11.02, 4.01], "O8": [11.03, 9.3, 10.87], "O9": [1.16, 7.24, 3.78], "O10": [1.61, 10.75, 9.49], "O11": [3.93, 6.27, 11.7], "O12": [4.97, 10.13, 6.44], "O13": [10.45, 5.49, 7.13], "O14": [9.49, 6.19, 12.12], "O15": [6.29, 6.56, 4.25], "O16": [8.74, 8.62, 4.32], "O17": [3.85, 6.69, 9.14], "O18": [0.23, 9.35, 2.57], "O19": [5.28, 1.68, 1.22], "O20": [6.49, 10.69, 10.13], "O21": [9.2, 9.83, 6.56], "O22": [8.81, 4.47, 2.39], "O23": [4.32, 10.02, 8.95], "O24": [0.41, 2.1, 4.07], "O25": [6.4, 5.69, 6.76], "O26": [2.71, 11.08, 7.15], "O27": [5.01, 6.68, 1.91], "O28": [6.47, 3.86, 8.61], "O29": [10.86, 10.85, 0.69], "O30": [0.01, 9.15, 5.22], "O31": [6.12, 5.9, 10.27], "O32": [1.33, 6.48, 8.06], "O33": [1.57, 1.25, 7.79], "O34": [4.58, 4.18, 1.63], "O35": [8.68, 10.7, 11.4], "O36": [2.53, 0.57, 12.23], "O37": [7.26, 2.81, 3.79], "O38": [0.4, 1.68, 1.44], "O39": [8.39, 0.94, 9.36], "O40": [8.34, 3.88, 6.79], "O41": [9.13, 7.06, 2.36], "O42": [0.98, 3.34, 6.29], "O43": [11.14, 4.56, 11.08], "O44": [3.51, 9.99, 1.9], "O45": [5.22, 8.38, 10.73], "O46": [10.27, 3.97, 5.01], "O47": [10.62, 11.44, 3.35], "O48": [2.98, 8.46, 7.41], "O49": [6.85, 8.41, 2.46], "O50": [8.49, 4.7, 10.19], "O51": [8.59, 6.02, 5.35], "O52": [1.84, 8.19, 9.87], "O53": [10.85, 8.11, 7.69], "O54": [10.34, 6.46, 9.56], "O55": [6.0, 0.86, 5.24], "O56": [10.48, 1.89, 7.87], "O57": [2.49, 5.82, 1.98], "O58": [6.36, 3.37, 11.1], "O59": [7.77, 2.43, 1.17], "O60": [2.82, 2.29, 1.79], "O61": [9.56, 1.97, 2.91], "O62": [0.11, 10.85, 7.28], "O63": [9.08, 9.69, 2.03], "O64": [10.58, 11.65, 9.97], "O65": [0.95, 3.55, 8.92], "O66": [7.04, 0.82, 11.59], "O67": [11.23, 5.51, 2.11], "O68": [4.67, 2.54, 3.69], "O69": [4.29, 10.86, 11.42], "O70": [7.08, 10.49, 5.05], "O71": [1.66, 2.88, 11.32], "O72": [7.17, 8.11, 6.27], "Si73": [8.43, 8.43, 2.76], "Si74": [10.99, 1.27, 2.9], "Si75": [2.52, 7.44, 8.6], "Si76": [9.83, 5.47, 10.72], "Si77": [10.29, 10.69, 11.25], "Si78": [1.83, 1.63, 0.7], "Si79": [5.08, 9.95, 10.34], "Si80": [6.75, 4.14, 7.05], "Si81": [5.96, 2.37, 4.67], "Si82": [9.43, 4.84, 6.08], "Si83": [3.73, 9.78, 3.46], "Si84": [5.6, 11.08, 5.29], "Si85": [8.33, 2.94, 2.59], "Si86": [7.11, 6.62, 5.65], "Si87": [11.09, 6.58, 8.14], "Si88": [2.96, 10.51, 0.49], "Si89": [1.41, 11.43, 8.04], "Si90": [4.35, 2.66, 2.11], "Si91": [10.75, 9.39, 6.72], "Si92": [0.4, 3.38, 10.44], "Si93": [4.8, 6.82, 10.46], "Si94": [0.4, 3.55, 4.8], "Si95": [1.25, 9.54, 10.5], "Si96": [0.92, 8.83, 3.95], "Si97": [9.98, 1.26, 9.28], "Si98": [6.57, 1.88, 0.26], "Si99": [9.66, 5.68, 1.75], "Si100": [1.19, 5.85, 2.94], "Si101": [0.66, 2.57, 7.66], "Si102": [8.03, 9.31, 5.59], "Si103": [5.67, 7.51, 3.1], "Si104": [7.53, 11.69, 10.82], "Si105": [10.56, 10.31, 2.19], "Si106": [3.94, 5.63, 1.33], "Si107": [6.88, 4.48, 10.05], "In108": [3.75, 9.9, 7.46]}}, "gap_in_hse06_ev": 7.56, "gap_in_r2scan_ev": 6.42, "levels": [{"charges": "0/−1", "above_valence_edge_in_hse06_ev": 1.9, "below_conduction_edge_in_hse06_ev": 5.66, "above_valence_edge_in_r2scan_ev": 1.1, "notes_on_hse06": ["Here the spin changes on the atoms beside the In, and hardly on the In itself."]}, {"charges": "−1/−2", "above_valence_edge_in_hse06_ev": 7.58, "below_conduction_edge_in_hse06_ev": -0.02, "above_valence_edge_in_r2scan_ev": 6.5, "notes_on_hse06": ["Here it lies above the conduction edge, so charge −2 is at best metastable."]}], "vertical_levels": [{"from_charge": "0", "to_charge": "−1", "above_valence_edge_in_hse06_ev": 3.61, "below_conduction_edge_in_hse06_ev": 3.95}, {"from_charge": "−1", "to_charge": "0", "above_valence_edge_in_hse06_ev": 0.8, "below_conduction_edge_in_hse06_ev": 6.76}, {"from_charge": "−2", "to_charge": "−1", "above_valence_edge_in_hse06_ev": 5.84, "below_conduction_edge_in_hse06_ev": 1.72}], "states_in_hse06": [{"charge": "0", "unpaired_electrons": 1, "carriers": "on or beside the defect", "lowest_of_the_charges_tried_at_fermi_levels": "below 1.90 eV", "formation_energy_in_r2scan_ev": 7.62, "bonds_of_the_added_In": "O at 1.95, O at 1.98, O at 1.98, O at 2.21 Å", "atoms_with_most_spin": [{"atom": "O26", "spin": 0.9, "from_the_added_atom_angstrom": 2.2, "bonds": "Si at 1.69, In at 2.21 Å"}], "other_minima": [{"uncorrected_energy_over_this_in_hse06_ev": 0.11, "unpaired_electrons": 1}], "unpaired_electrons_tried_in_either_method": [1], "starts": {"HSE06": 3, "r²SCAN": 8}, "largest_force_ev_per_angstrom": 0.043, "relaxed_positions_of_atoms_that_moved_over_0.15_angstrom": {"O1": [2.06, 9.99, 11.83], "O2": [2.36, 9.48, 4.39], "O6": [4.57, 8.6, 3.38], "O7": [4.53, 11.02, 4.3], "O10": [1.52, 10.66, 9.31], "O12": [5.48, 10.86, 6.76], "O13": [10.4, 5.68, 6.96], "O14": [9.5, 6.31, 12.03], "O15": [6.08, 6.66, 4.25], "O16": [8.72, 8.44, 4.36], "O20": [6.51, 10.62, 10.28], "O22": [9.1, 4.46, 2.23], "O23": [4.09, 10.14, 9.39], "O25": [6.26, 5.66, 6.71], "O26": [2.49, 11.18, 6.86], "O27": [5.12, 6.62, 1.8], "O31": [6.0, 5.82, 10.33], "O32": [1.16, 6.39, 8.26], "O36": [2.58, 0.77, 11.99], "O37": [7.32, 3.21, 3.66], "O41": [9.35, 7.06, 2.35], "O43": [11.05, 4.67, 10.93], "O44": [3.12, 10.47, 2.14], "O48": [2.74, 8.25, 7.37], "O49": [6.98, 8.29, 2.36], "O51": [8.4, 5.97, 5.26], "O54": [10.04, 6.49, 9.42], "O55": [6.49, 0.99, 4.72], "O57": [2.63, 5.79, 2.16], "O58": [6.27, 3.24, 11.04], "O59": [7.75, 2.56, 1.1], "O62": [0.0, 10.92, 7.15], "O67": [11.43, 5.58, 1.9], "O69": [4.51, 10.76, 11.88], "O70": [7.09, 10.36, 4.82], "O71": [1.59, 3.1, 11.41], "Si75": [2.4, 7.36, 8.66], "Si76": [9.7, 5.52, 10.65], "Si79": [5.08, 9.93, 10.59], "Si81": [6.12, 2.53, 4.51], "Si83": [3.67, 9.91, 3.53], "Si84": [5.82, 11.26, 5.26], "Si85": [8.41, 3.04, 2.48], "Si86": [6.95, 6.61, 5.61], "Si88": [2.97, 10.69, 0.56], "Si89": [1.25, 11.46, 7.97], "Si99": [9.84, 5.74, 1.62], "Si103": [5.69, 7.54, 2.95], "In108": [4.05, 9.73, 7.45]}}, {"charge": "−1", "unpaired_electrons": 0, "lowest_of_the_charges_tried_at_fermi_levels": "above 1.90 eV", "formation_energy_in_r2scan_ev": 8.72, "correction_included_in_hse06_ev": 0.3, "bonds_of_the_added_In": "O at 1.99, O at 2.00, O at 2.00, O at 2.02 Å", "unpaired_electrons_tried_in_either_method": [0], "starts": {"HSE06": 1, "r²SCAN": 8}, "largest_force_ev_per_angstrom": 0.035, "relaxed_positions_of_atoms_that_moved_over_0.15_angstrom": {"O1": [2.07, 10.03, 11.74], "O2": [2.47, 9.34, 4.29], "O5": [6.01, 3.16, 5.95], "O6": [4.61, 8.64, 3.01], "O7": [4.59, 10.95, 4.21], "O10": [1.52, 10.69, 9.2], "O11": [3.77, 6.28, 11.76], "O12": [5.59, 10.66, 6.68], "O13": [10.34, 5.8, 6.87], "O14": [9.53, 6.33, 12.02], "O15": [5.98, 6.78, 4.29], "O16": [8.79, 8.39, 4.36], "O17": [3.72, 6.58, 9.21], "O18": [0.39, 9.37, 2.64], "O20": [6.53, 10.56, 10.3], "O22": [9.12, 4.42, 2.18], "O23": [4.11, 10.14, 9.36], "O25": [6.24, 5.65, 6.68], "O26": [2.54, 11.23, 6.78], "O27": [5.24, 6.45, 1.81], "O31": [5.95, 5.78, 10.36], "O32": [1.12, 6.42, 8.21], "O34": [4.56, 4.06, 1.45], "O36": [2.58, 0.8, 11.89], "O37": [7.34, 3.15, 3.65], "O40": [8.35, 4.03, 6.88], "O41": [9.48, 7.0, 2.38], "O42": [0.81, 3.4, 6.31], "O43": [11.05, 4.7, 10.9], "O44": [3.06, 10.56, 2.09], "O48": [2.85, 8.16, 7.32], "O49": [7.09, 8.15, 2.31], "O50": [8.35, 4.71, 10.27], "O51": [8.31, 5.92, 5.16], "O53": [10.88, 8.27, 7.74], "O54": [10.01, 6.5, 9.37], "O55": [6.49, 0.92, 4.72], "O57": [2.69, 5.82, 2.23], "O58": [6.28, 3.19, 11.0], "O59": [7.73, 2.55, 1.08], "O61": [9.5, 1.87, 2.79], "O62": [-0.06, 11.03, 7.15], "O63": [9.21, 9.61, 2.14], "O64": [10.66, 11.73, 10.12], "O66": [7.15, 0.74, 11.7], "O67": [11.49, 5.49, 1.86], "O69": [4.52, 10.74, 11.87], "O70": [7.15, 10.31, 4.7], "O71": [1.57, 3.14, 11.43], "Si73": [8.62, 8.28, 2.77], "Si76": [9.69, 5.55, 10.62], "Si79": [5.07, 9.9, 10.57], "Si81": [6.14, 2.46, 4.5], "Si82": [9.32, 4.95, 5.97], "Si84": [5.86, 11.16, 5.21], "Si85": [8.42, 3.01, 2.45], "Si86": [6.91, 6.63, 5.59], "Si87": [10.96, 6.69, 8.07], "Si88": [2.97, 10.71, 0.49], "Si89": [1.37, 11.49, 7.8], "Si95": [1.33, 9.61, 10.36], "Si99": [9.9, 5.69, 1.59], "Si103": [5.73, 7.52, 2.88], "Si104": [7.59, 11.58, 10.92], "In108": [3.9, 9.89, 7.39]}}, {"charge": "−2", "unpaired_electrons": 1, "carriers": "on or beside the defect", "formation_energy_in_r2scan_ev": 15.23, "correction_included_in_hse06_ev": 1.45, "bonds_of_the_added_In": "O at 2.08, O at 2.08, O at 2.16, O at 2.18 Å", "atoms_with_most_spin": [{"atom": "In108", "spin": 0.54}, {"atom": "O12", "spin": 0.12, "from_the_added_atom_angstrom": 2.2, "bonds": "Si at 1.56, In at 2.18 Å"}], "unpaired_electrons_tried_in_either_method": [1], "starts": {"HSE06": 1, "r²SCAN": 11}, "largest_force_ev_per_angstrom": 0.027, "relaxed_positions_of_atoms_that_moved_over_0.15_angstrom": {"O1": [2.01, 10.02, 11.89], "O2": [2.46, 9.45, 4.24], "O5": [6.01, 3.18, 5.91], "O6": [4.62, 8.68, 3.06], "O7": [4.65, 11.03, 4.24], "O11": [3.79, 6.36, 11.79], "O12": [5.57, 11.23, 6.81], "O13": [10.38, 5.7, 6.93], "O14": [9.53, 6.36, 12.02], "O15": [6.04, 6.86, 4.37], "O16": [8.76, 8.44, 4.38], "O17": [3.68, 6.67, 9.23], "O18": [0.38, 9.42, 2.64], "O22": [9.17, 4.41, 2.13], "O23": [4.12, 9.94, 9.19], "O25": [6.26, 5.66, 6.7], "O26": [2.67, 11.12, 6.88], "O27": [5.23, 6.44, 1.92], "O31": [5.9, 5.8, 10.32], "O32": [1.03, 6.37, 8.43], "O34": [4.56, 4.08, 1.4], "O36": [2.53, 0.81, 11.9], "O37": [7.31, 3.32, 3.58], "O41": [9.45, 7.0, 2.41], "O43": [11.0, 4.71, 10.85], "O44": [3.21, 10.64, 2.08], "O48": [2.49, 8.23, 7.39], "O49": [7.08, 8.17, 2.32], "O50": [8.29, 4.7, 10.32], "O51": [8.36, 5.93, 5.21], "O52": [1.77, 8.16, 10.05], "O54": [9.88, 6.51, 9.37], "O55": [6.62, 1.02, 4.47], "O57": [2.69, 5.79, 2.24], "O58": [6.21, 3.22, 11.0], "O59": [7.71, 2.56, 1.06], "O61": [9.45, 1.9, 2.8], "O63": [9.2, 9.61, 2.13], "O64": [10.62, 11.72, 10.11], "O67": [11.5, 5.55, 1.86], "O68": [4.75, 2.67, 3.61], "O69": [4.43, 10.82, 11.69], "O70": [7.1, 10.32, 4.86], "O71": [1.52, 3.16, 11.42], "O72": [7.27, 8.08, 6.39], "Si73": [8.6, 8.29, 2.8], "Si75": [2.3, 7.4, 8.7], "Si76": [9.64, 5.56, 10.63], "Si81": [6.16, 2.53, 4.43], "Si83": [3.76, 9.98, 3.43], "Si84": [5.88, 11.33, 5.29], "Si85": [8.4, 3.05, 2.42], "Si87": [10.92, 6.65, 8.13], "Si88": [2.96, 10.74, 0.49], "Si89": [1.52, 11.4, 7.88], "Si93": [4.65, 6.84, 10.5], "Si99": [9.91, 5.73, 1.59], "Si103": [5.73, 7.55, 2.94], "Si107": [6.7, 4.43, 10.05], "In108": [4.11, 9.64, 7.13]}}], "notes_on_the_results": {"warnings": ["HSE06 often shares a hole between two O in silica, as at five of our six sites of Al there, where spin resonance finds it on one."]}}